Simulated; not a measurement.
{"formula": "CsH2PO2", "space_group": "Pnma", "property": "Seebeck coefficient against doping and temperature", "of": {"carriers": "electrons"}, "method": {"name": "Boltzmann equation at a constant relaxation time, on HSE06's bands with spin–orbit coupling, as our own script fitted them to its levels and r²SCAN's", "program": "The DFT code and BoltzTraP2 26.3.1", "known_error": "In our only tests with gaps over 1 eV in r²SCAN, on three oxides and TiCoSb, whose gaps reach 2.2 eV, it fell short of all 14 measured coefficients, typically by a third. Our checks add no k-points between the lines that a note describes, so a value can occasionally be off by several times what they show, above all where many bands cross near an edge, as in a supercell."}, "notes": ["Each mass is that of one parabolic band with as many electrons and the same conductivity or Seebeck coefficient.", "The values without an axis are for grains of all orientations side by side.", "While one sign of carrier conducts, the coefficient depends on how the relaxation time changes with energy, and not on its length. The second set of values has scattering in proportion to the density of states, which in doped crystals missed measurements by more, nearly always falling short, and sometimes had the wrong sign.", "The highest power factor is sought among the dopings of 10¹⁷ to 10²¹ per cm³ that give the coefficient the carriers' own sign, and leave the Fermi level within 0.5 eV of the gap.", "Doping only moves the Fermi level in the static crystal's bands, which is crude at 10²¹ per cm³. Phonon drag and polarons are left out, and whether the crystal can be so doped or so heated isn't calculated.", "The remaining notes are on the crystal's structure and ground state.", "The gap in r²SCAN is typically 20 to 30% too narrow, by our tests."], "values": {"net_doping_per_cm3": [1e+18, 1e+19, 1e+20, 1e+21], "seebeck_coefficient_microvolt_per_K": {"300 K": [-607, -409, -221, -73], "600 K": [-699, -501, -305, -124], "900 K": [-745, -546, -349, -159]}, "seebeck_coefficient_with_scattering_by_density_of_states_microvolt_per_K": {"300 K": [-548, -351, -167, -53], "600 K": [-650, -452, -259, -98], "900 K": [-704, -506, -310, -130]}, "seebeck_coefficient_by_axis_microvolt_per_K": {"a": {"300 K": [-611, -414, -225, -76], "600 K": [-705, -507, -311, -130], "900 K": [-751, -552, -355, -164]}, "b": {"300 K": [-620, -422, -233, -71], "600 K": [-701, -503, -306, -116], "900 K": [-738, -540, -342, -146]}, "c": {"300 K": [-582, -384, -195, -59], "600 K": [-672, -474, -280, -110], "900 K": [-728, -529, -333, -153]}}, "conductivity_over_relaxation_time_1e18_per_ohm_m_s": {"300 K": [0.022, 0.22, 2.2, 20], "600 K": [0.021, 0.21, 2.1, 19], "900 K": [0.02, 0.2, 1.9, 19]}, "conductivity_over_relaxation_time_by_axis_1e18_per_ohm_m_s": {"a": {"300 K": [0.041, 0.41, 4.1, 40], "600 K": [0.04, 0.4, 4.0, 39], "900 K": [0.039, 0.39, 3.9, 38]}, "b": {"300 K": [0.012, 0.12, 1.2, 12], "600 K": [0.012, 0.12, 1.2, 11], "900 K": [0.011, 0.11, 1.1, 10]}, "c": {"300 K": [0.014, 0.14, 1.3, 8.3], "600 K": [0.01, 0.1, 0.98, 7.8], "900 K": [0.0086, 0.086, 0.85, 7.4]}}, "fermi_level_above_the_conduction_band_bottom_eV": {"300 K": [-0.12, -0.05, 0.01, 0.14], "600 K": [-0.29, -0.17, -0.05, 0.12], "900 K": [-0.49, -0.31, -0.12, 0.1]}, "conductivity_mass_in_electron_masses": {"300 K": [1.3, 1.3, 1.3, 1.4], "600 K": [1.4, 1.4, 1.4, 1.4], "900 K": [1.4, 1.4, 1.4, 1.5]}, "seebeck_mass_in_electron_masses": {"300 K": [2.4, 2.4, 2.5, 2.5], "600 K": [2.5, 2.5, 2.5, 2.4], "900 K": [2.3, 2.3, 2.3, 2.2]}, "highest_power_factor_over_relaxation_time_1e10_W_per_m_K2_s": {"300 K": 13, "600 K": 31, "900 K": 47}, "doping_at_that_power_factor_per_cm3": {"300 K": 4e+20, "600 K": 7e+20, "900 K": 9e+20}, "seebeck_coefficient_at_that_power_factor_microvolt_per_K": {"300 K": -132, "600 K": -155, "900 K": -165}, "gap_of_these_bands_eV": 6.75}, "structure": {"cell": {"a": 8.386, "b": 6.719, "c": 7.878}, "sites": [["Cs", "4c", 0.1317, 0.25, 0.1393], ["H", "4c", 0.2456, 0.25, 0.551], ["H", "4c", 0.4833, 0.25, 0.9424], ["P", "4c", 0.1167, 0.25, 0.6693], ["O", "8d", 0.1194, 0.057, 0.766]], "relaxed_in": "r²SCAN", "starting_structure": "a measured one from the Crystallography Open Database"}, "ground_state": {"method": "r²SCAN", "program": "dft", "energy_above_hull_meV_per_atom": 41, "magnetic_order": "none"}, "notes_on_the_results": {"notes": ["The bands are r²SCAN's, corrected by a fit to HSE06's own levels at 36 k-points. Near the edges the fit misses a point that is left out of it by about 4 meV, on average.", "The bands have a gap of 6.75 eV, against a gap of 5.77 eV in r²SCAN with spin–orbit coupling.", "Within 0.3 eV of their bottom, the conduction bands have minima at the zone-boundary point k = (0, 0, 0.5) (one valley, shared by 2 bands). Here k is in the reciprocal axes of the conventional cell. Valleys with a barrier of under 15 meV between them count as one. Where two bands cross, the interpolation can make the crossing look like a valley.", "The sums count the calculated bands' states within 1.2 eV of the band edges, with BoltzTraP2's limit on the Fermi function's argument (fd._FD_XMAX) set to 60. For the second set, our script finds the mean squared velocity at each energy in bins of 0.005 meV, on up to eight randomly shifted k-meshes.", "BoltzTraP2 interpolated the bands from 423 k-points that symmetry leaves distinct, and misses further points near the edges by about 1 meV. The crystal's lattice planes lie up to 8.4 Å apart, so each k-point near a band edge was put on a line of 12 across the zone, at right angles to those planes. As a check, the sums were repeated with lines of half as many, and with a Fourier series that is smoother from one line to the next, each time with other random shifts. That changes the given tables of Seebeck coefficients and conductivities by 2% or less, with a coefficient's size taken as at least 86 μV/K and at most 500."]}, "run_times": {"this_property": ["r²SCAN+SOC single point with band energies, 6 runs (24 atoms, 24 k-points): from 12 s (bands at 5 k-points) to 66 s (bands at 94 k-points) on 16 vCPUs (AMD EPYC), summing to 3.0 min.", "Gaussian-process model of a hybrid's correction to the bands, 3 runs: 1 s each on 4 vCPUs (AMD EPYC), summing to 3 s.", "HSE06+SOC single point with band energies, 2 runs (24 atoms, 12 k-points, light settings): 2.0 min (bands at 12 k-points) and 3.3 min (bands at 18 k-points) on 16 vCPUs (AMD EPYC).", "r²SCAN+SOC single point with band energies, 3 runs (24 atoms, 24 k-points): from 2.8 min to 4.9 min (both of those: bands at 104 k-points) on 16 vCPUs (Intel Xeon), summing to 11 min.", "BoltzTraP2, band interpolation and Boltzmann transport, 3 runs (24 atoms, 24 bands): from 19 s (423 irreducible k-points) to 22 s (285 irreducible k-points) on 4 vCPUs (Intel Xeon), summing to 63 s.", "BoltzTraP2, band interpolation and search for valleys (24 atoms, 24 bands, 118 irreducible k-points): 2 s on 4 vCPUs (Intel Xeon).", "Together these used 5.2 vCPU-hours."]}}